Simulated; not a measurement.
{"formula": "Pd2NiAl", "space_group": "I4/mmm", "property": "relaxed structure and formation energy", "method": {"name": "r²SCAN", "program": "dft", "known_error": "On magnetic metals in our tests, it missed measured formation enthalpies by 0.08 eV per atom and volumes by 2% on average. Its competing phases and elements may have used any of our builds. Put on one zero, their energies agreed within 0.13 meV per atom in nine of ten, but about one magnetic run in fifty ended in another state."}, "notes": ["A learned potential took the relaxation's first steps, and DFT finished it. No distortion of lower symmetry was looked for, except any that an order of spins or orbitals brings, so the crystal may be unstable against one.", "The hull is built from a list of measured and predicted phases of these elements, in the same method. Most of those were relaxed by a learned potential and then loosely by DFT, which in a few left the potential's cell as it was.", "In our tests the cohesive energies of 22 transition metals missed by 0.4 eV per atom on average, and a compound carries its elements' errors in proportion.", "The states at the Fermi level are averaged over about 0.1 eV.", "The formation energy is relative to fcc Pd (ferromagnetic in r²SCAN, unlike the real metal; the moments lower that metal by about 10 meV per Pd atom), ferromagnetic fcc Ni and fcc Al.", "Our list of phases has no other structure of this formula, so none was compared.", "r²SCAN can give a metal moments that are too large, or that the real one lacks, and can choose the wrong order."], "caution": "Some of these results are doubtful; see the notes after them.", "structure": {"cell": {"a": 3.982, "c": 6.748}, "sites": [["Pd", "4d", 0, 0.5, 0.25], ["Ni", "2a", 0, 0, 0], ["Al", "2b", 0, 0, 0.5]], "relaxed_in": "r²SCAN", "before_relaxation": {"source": "a calculated one from the Alexandria database", "space_group": "I4/mmm", "cell": {"a": 4.026, "c": 6.793}, "sites": [["Pd", "4d", 0, 0.5, 0.25], ["Ni", "2a", 0, 0, 0], ["Al", "2b", 0, 0, 0.5]]}}, "values": {"formation_energy_eV_per_atom": -0.544, "energy_above_hull_meV_per_atom": 77, "cohesive_energy_eV_per_atom": 4.66, "band_gap_eV": 0.0, "states_at_fermi_level_per_eV_per_atom": 0.69, "unenhanced_sommerfeld_coefficient_mJ_per_K2_per_mol_of_atoms": 1.63, "density_g_per_cm3": 9.26, "volume_Å3_per_atom": 13.38, "magnetic_order": "antiferromagnetic", "kind_of_order_is_decided_in_this_method": true, "net_moment_μB_per_formula_unit": 0.0, "dimensions_of_bonding": 3, "is_polar": false, "nearest_neighbours_Å": {"Pd–Al": 2.61, "Pd–Ni": 2.61}, "neighbours": {"Pd": "4 Ni at 2.61 Å, 4 Al at 2.61 Å and 4 Pd at 2.82 Å [cuboctahedron]", "Ni": "8 Pd at 2.61 Å and 4 Al at 2.82 Å [cuboctahedron]", "Al": "8 Pd at 2.61 Å and 4 Ni at 2.82 Å [cuboctahedron]"}, "shortest_distances_of_other_pairs_Å": {"Ni–Ni": 3.98, "Al–Al": 3.98}, "lowest_mixture_of_other_formulas": [{"formula": "Pd2Al", "space_group": "Pnma", "share_of_atoms": 0.75, "formation_energy_eV_per_atom": -0.828, "structure_is_from": "the Materials Project"}, {"formula": "Ni", "share_of_atoms": 0.25}], "energy_above_that_mixture_meV_per_atom": 77}, "notes_on_the_results": {"notes": ["In its magnetic order, a distortion strains the crystal by up to 0.2%, which is averaged out in the structure that is given."]}, "run_times": {"relaxation_and_ground_state": ["The learned potential PET-OMat, first guess at the structure, which DFT may not use (4 atoms): 9 s on 4 vCPUs (AMD EPYC).", "r²SCAN single point, 12 runs: from 5 s (4 atoms, 600 k-points, light settings) to 35 s (16 atoms, 200 k-points, spin-polarised, light settings) on 4 vCPUs (AMD EPYC), summing to 2.7 min.", "r²SCAN single point, 3 runs (spin-polarised): from 18 s (16 atoms, 216 k-points, light settings) to 38 s (8 atoms, 2,304 k-points) on 16 vCPUs (AMD EPYC), summing to 91 s.", "r²SCAN relaxation (4 atoms, 800 k-points, spin-polarised, 5 steps): 15 s on 4 vCPUs (AMD EPYC).", "r²SCAN relaxation, 4 runs (spin-polarised): from 15 s (8 atoms, 405 k-points, 4 steps) to 33 s (8 atoms, 2,304 k-points, 4 steps) on 16 vCPUs (AMD EPYC), summing to 85 s.", "r²SCAN single point with band energies (8 atoms, 2,304 k-points, bands at 332 k-points, spin-polarised): 37 s on 16 vCPUs (AMD EPYC).", "Together these used 69 vCPU-minutes."]}}